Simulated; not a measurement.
{"formula": "KLuSe2", "space_group": "R-3m", "property": "spin–orbit splittings at the band edges", "method": {"name": "r²SCAN with spin–orbit coupling", "program": "dft", "known_error": "In our tests on 11 semiconductors with no atom heavier than tellurium, r²SCAN's split-off energies were typically 5% under the measured ones (in Carrier and Wei, arXiv:cond-mat/0403409), while its gaps are usually too narrow, and its spin splittings have had only one test against measurement (Sakano et al., arXiv:1205.3005)."}, "notes": ["The bands, and so the gap, were made self-consistent with spin–orbit coupling, with no atom moved.", "The crystal has an inversion, which with time reversal keeps every level twofold, so no band's spins are split.", "Coordinates of k are in the reciprocal axes of the conventional cell.", "The remaining notes are on the crystal's structure and ground state.", "The gap in r²SCAN+rVV10 is typically 20 to 30% too narrow, by our tests."], "caution": "Some of these results are doubtful; see the notes after them.", "values": {"r²SCAN_gap_without_the_coupling_eV": 2.31, "r²SCAN_gap_with_the_coupling_eV": 2.16, "valence_top_at": "Γ", "conduction_bottom_at": "zone-boundary point k = (0, 0.5, 1)", "valence_spin_splitting_meV": 0, "valence_spin_splitting_coefficient_α_eV_Å": 0, "conduction_spin_splitting_meV": 0, "conduction_spin_splitting_coefficient_α_eV_Å": 0}, "structure": {"cell": {"a": 4.091, "c": 22.634}, "sites": [["K", "3a", 0, 0, 0], ["Lu", "3b", 0, 0, 0.5], ["Se", "6c", 0, 0, 0.2347]], "relaxed_in": "r²SCAN+rVV10", "starting_structure": "a calculated one, made by putting other elements into a structure from the Materials Project or the Crystallography Open Database and relaxing it with the learned potential PET-OMat"}, "ground_state": {"method": "r²SCAN+rVV10", "program": "dft", "energy_above_hull_meV_per_atom": 0, "magnetic_order": "none"}, "notes_on_the_results": {"notes": ["Without the coupling, the valence edge at Γ has three levels within 389 meV. With it, the second pair of levels there lies 202 meV lower than the first, and the third 649 meV lower. The closest fit to one threefold level has a split-off energy of 421 meV. That doesn't count as a value, since levels so far apart may be unrelated, and fit by chance.", "Without the coupling, the conduction edge isn't a threefold level that lies clear of the other bands, so it gets no split-off energy."]}, "run_times": {"this_property": ["r²SCAN single point, 2 runs (4 atoms): 3 s (100 k-points) and 7 s (392 k-points) on 4 vCPUs (AMD EPYC).", "r²SCAN single point with band energies, 2 runs (4 atoms, 100 k-points): 5 s (bands at 8 k-points) and 7 s (bands at 68 k-points) on 4 vCPUs (AMD EPYC).", "r²SCAN+SOC single point with band energies (4 atoms, 100 k-points, with a search for the band edges over many further k-points): 6 s on 16 vCPUs (AMD EPYC).", "Together these used 3.1 vCPU-minutes."]}}